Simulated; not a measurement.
{"formula": "EuNb2O6", "space_group": "Pnma", "property": "altermagnetism and spin splitting", "method": {"name": "r²SCAN", "program": "dft", "known_error": "Its classing of a given order agreed with a second analysis for all 137 antiferromagnets in our tests, so it is as sure as the calculated order and structure."}, "notes": ["These values belong to the calculated collinear order, which may well not be the real one, and another order would have others.", "In the calculated order, spins are opposed in all of the Eu–Eu pairs at 3.96 Å and in none at 5.47 Å. The real crystal's pattern can be another.", "The remaining notes are on the crystal's structure and ground state.", "r²SCAN can make the volume of a compound of divalent Eu 5% too small.", "r²SCAN puts europium's filled 4f states too high, so the real gap may be much wider than r²SCAN's.", "r²SCAN can choose the wrong magnetic order, or give one to a crystal that really has none."], "caution": "The crystal's structure or ground state is in some doubt; see the notes after the results.", "structure": {"cell": {"a": 11.141, "b": 7.622, "c": 5.469}, "sites": [["Eu", "4c", 0.0426, 0.25, 0.0434], ["Nb", "8d", 0.1427, 0.5053, 0.5341], ["O", "4c", 0.1458, 0.25, 0.4574], ["O", "4c", 0.3747, 0.25, 0.1462], ["O", "8d", 0.0252, 0.5387, 0.2748], ["O", "8d", 0.2103, 0.0539, 0.8712]], "relaxed_in": "r²SCAN", "starting_structure": "a calculated one from the Materials Project"}, "values": {"is_altermagnet": false, "largest_spin_moment_within_a_sphere_μB": 6.53, "best_other_order_less_best_altermagnet_meV_per_magnetic_atom": -6.0}, "ground_state": {"method": "r²SCAN", "program": "dft", "energy_above_hull_meV_per_atom": 0, "magnetic_order": "antiferromagnetic"}, "notes_on_the_results": {"notes": ["It isn't an altermagnet, since an inversion takes one spin's atoms to the other's, which makes the two spins' bands the same at every k-point. Of the orders that were searched, the best altermagnet lies 6 meV per Eu higher. That compares the best order of each sort on the structure and k-points of the search's rougher runs, and so leaves out what each gains by relaxing.", "The remaining notes are on the crystal's structure and ground state.", "The crystal's relaxation began in space group P2_1/c with 36 atoms in the primitive cell, and ended within 0.03 Å of the higher symmetry of space group Pnma.", "Learned potentials relaxed some other structures of this formula and put them higher, and DFT didn't calculate them, so one may still be lower."]}}